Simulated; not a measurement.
{"formula": "CsBaFe3F12", "space_group": "C2/c", "property": "magnetic ground state among collinear orders", "method": {"name": "r²SCAN+U (U = 2.5 eV on Fe)", "program": "dft", "known_error": "On oxides and halides with a U in our tests, it told rightly whether a magnet has a net moment or is an antiferromagnet in 158 of 184, missed measured ordered moments by 0.3 μB on average, and gave an order to 10 of 11 that really have none. Its competing phases and elements may have used any of our builds. Put on one zero, their energies agreed within 0.13 meV per atom in nine of ten, but about one magnetic run in fifty ended in another state."}, "notes": ["The moments are spins alone, and a site's is that within a sphere whose radius is about 0.4 of its atom's shortest bond.", "A label such as Fe1 counts that element's sites, in the structure's order.", "In our tests on five chlorides and bromides, the gap in r²SCAN with a U was up to 1.5 eV too narrow. We have tested no fluoride, whose gap may be several eV too narrow."], "caution": "Some of these results are doubtful; see the notes after them.", "structure": {"cell": {"a": 17.507, "b": 10.051, "c": 14.968, "beta": 124.74}, "sites": [["Cs", "8f", 0.1161, 0.1027, 0.4668], ["Ba", "8f", 0.1291, 0.3684, 0.0009], ["Fe", "8f", 0.0923, 0.1829, 0.7241], ["Fe", "8f", 0.098, 0.4452, 0.2356], ["Fe", "8f", 0.2234, 0.1312, 0.2728], ["F", "4e", 0, 0.3878, 0.25], ["F", "4e", 0, 0.8745, 0.25], ["F", "8f", 0.001, 0.1634, 0.9257], ["F", "8f", 0.02, 0.4091, 0.0845], ["F", "8f", 0.0457, 0.3702, 0.6993], ["F", "8f", 0.1249, 0.0031, 0.2327], ["F", "8f", 0.1442, 0.2646, 0.2747], ["F", "8f", 0.1749, 0.1577, 0.126], ["F", "8f", 0.1729, 0.5016, 0.3803], ["F", "8f", 0.1773, 0.2023, 0.8777], ["F", "8f", 0.1803, 0.2361, 0.6909], ["F", "8f", 0.1956, 0.4832, 0.2122], ["F", "8f", 0.2221, 0.3981, 0.578]], "relaxed_in": "r²SCAN+U (U = 2.5 eV on Fe)", "starting_structure": "a measured one from the Crystallography Open Database"}, "values": {"magnetic_order": "antiferromagnetic", "kind_of_order_is_decided_in_this_method": true, "net_moment_μB_per_formula_unit": 0.0, "site_moments_μB": {"Fe1": [4.03, -4.03], "Fe2": [4.02, -4.02], "Fe3": [4.01, -4.01], "F3": [0.12, -0.12], "F4": [0.11, -0.11], "F5": [0.12, -0.12], "F8": [0.12, -0.12], "F9": [0.12, -0.12], "F10": [0.11, -0.11], "F13": [0.11, -0.11]}, "list_of_orders": [{"order": "the ground state's order (spins opposed in all of the Fe2–Fe3 pairs at 3.70 Å, all of the Fe1–Fe3 pairs at 3.70 Å, all of the Fe2–Fe2 pairs at 3.71 Å and all at 5.93 Å)", "energy_meV_per_magnetic_atom": -66}, {"order": "spins opposed in all of the Fe2–Fe3 pairs at 3.70 Å, all of the Fe1–Fe3 pairs at 3.70 Å, all of the Fe2–Fe2 pairs at 3.71 Å and none at 5.93 Å", "energy_meV_per_magnetic_atom": -66}, {"order": "spins opposed in 3/4 of the Fe2–Fe3 pairs at 3.70 Å, half of the Fe1–Fe3 pairs at 3.70 Å, all of the Fe2–Fe2 pairs at 3.71 Å and half at 5.93 Å", "energy_meV_per_magnetic_atom": -64}, {"order": "parallel spins", "energy_meV_per_magnetic_atom": 0}]}, "ground_state": {"method": "r²SCAN+U", "program": "dft", "energy_above_hull_meV_per_atom": 2}, "notes_on_the_results": {"notes": ["By their coarse meshes of k-points, the list's energies can be several meV off.", "Spins are opposed in all of the Fe2–Fe2 pairs at 3.69 Å and in all of the Fe2–Fe3 pairs at 3.70 Å. The pairs that F bridges at over 140° are Fe–F–Fe at 3.70 Å (143 to 145°) and 3.72 Å (146°), all opposed.", "This is the lowest state found from 73 collinear starts. The list's distances and energies, per Fe, are from rougher runs with fewer k-points, on the structure relaxed from parallel spins. With the two compared states relaxed and with the full k-points, this state lies 68 meV per Fe below parallel spins. The list leaves out further states, from −52 up.", "By our own fit to the orders' energies, the couplings compete. So a non-collinear order, which this search leaves out, may be lower."]}}